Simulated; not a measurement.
{"series": "Ions by the loss of CF3 from unsaturated perfluorocarbons, in the gas", "what_changes": "the carbon skeleton", "about": "These values are gathered from the members' own records, and the series may have further members that aren't given here. A pair of members is compared in the methods that have both. The methods disagree on it if two put it in opposite orders, each by more than any stated margin, and it's otherwise too close to tell if one is within that margin. Signs are counted likewise. A percentage is null where the mean size is within the margin. Agreement between methods doesn't show that they're right.", "quantities": [{"quantity": "the threshold at 0 K of dissociative attachment, with the electron on what is lost, in eV", "methods_and_checks": ["A threshold is the least energy that an electron has to bring for the parts at rest, with no barrier or resonance calculated, and a negative one means that the step gives out energy. Single points in PySCF, in a triple-zeta basis with diffuse functions (quadruple zeta for CCSD(T)), on ωB97X-D3(BJ) structures, with a shared spin–orbit shift and, unless the value is vertical, zero-point energy. A member may never have been made. Each ion has the lowest form that any start reached. Other isomers weren't searched for, and may lie lower. Thresholds of attachment aren't checked against measurements."], "members": [{"member": "e⁻ + C3F6 → C2F3 + CF3⁻", "ωB97M-V": 2.95, "PBE0-D3(BJ)": 3.01, "r²SCAN-D4": 2.87, "B2GP-PLYP-D3(BJ)": 2.97, "CCSD(T)": 2.95}, {"member": "e⁻ + 2-C4F6 → CF3CC + CF3⁻", "ωB97M-V": 3.67, "PBE0-D3(BJ)": 3.78, "r²SCAN-D4": 3.57, "B2GP-PLYP-D3(BJ)": 3.72, "CCSD(T)": 3.57}, {"member": "e⁻ + 1-C4F8 → CF2CFCF2 + CF3⁻", "ωB97M-V": 1.9, "PBE0-D3(BJ)": 1.87, "r²SCAN-D4": 1.76, "B2GP-PLYP-D3(BJ)": 1.98}, {"member": "e⁻ + 2-C4F8 → CF3CFCF + CF3⁻", "ωB97M-V": 2.67, "PBE0-D3(BJ)": 2.73, "r²SCAN-D4": 2.58, "B2GP-PLYP-D3(BJ)": 2.69}, {"member": "e⁻ + 2-C5F8 → CF3CCCF2 + CF3⁻", "ωB97M-V": 1.78, "PBE0-D3(BJ)": 1.74, "r²SCAN-D4": 1.61, "B2GP-PLYP-D3(BJ)": 1.9}, {"member": "e⁻ + C7F8 → C6F5 + CF3⁻", "ωB97M-V": 2.86, "PBE0-D3(BJ)": 2.92, "r²SCAN-D4": 2.78, "B2GP-PLYP-D3(BJ)": 2.92}], "agreement": {"margin": 0.05, "all methods": {"on_each_member's_sign": {"agree": 6, "disagree": 0}, "on_each_pair's_order": {"agree": 14, "disagree": 0, "too_close_to_tell": 1}}, "PBE0-D3(BJ) against ωB97M-V": {"on_each_member's_sign": {"agree": 6, "disagree": 0}, "on_each_pair's_order": {"agree": 15, "disagree": 0}, "mean_difference": 0.0367, "mean_absolute_difference_as_percent_of_the_mean_size": 2.3, "mean_absolute_difference_in_changes_between_members_as_percent_of_their_mean_size": 8.0}, "r²SCAN-D4 against ωB97M-V": {"on_each_member's_sign": {"agree": 6, "disagree": 0}, "on_each_pair's_order": {"agree": 15, "disagree": 0}, "mean_difference": -0.11, "mean_absolute_difference_as_percent_of_the_mean_size": 4.2, "mean_absolute_difference_in_changes_between_members_as_percent_of_their_mean_size": 5.0}, "B2GP-PLYP-D3(BJ) against ωB97M-V": {"on_each_member's_sign": {"agree": 6, "disagree": 0}, "on_each_pair's_order": {"agree": 14, "disagree": 0, "too_close_to_tell": 1}, "mean_difference": 0.0583, "mean_absolute_difference_as_percent_of_the_mean_size": 2.2, "mean_absolute_difference_in_changes_between_members_as_percent_of_their_mean_size": 5.4}, "CCSD(T) against ωB97M-V": {"on_each_member's_sign": {"agree": 2, "disagree": 0}, "on_each_pair's_order": {"agree": 1, "disagree": 0}, "mean_difference": -0.05, "mean_absolute_difference_as_percent_of_the_mean_size": 1.5, "mean_absolute_difference_in_changes_between_members_as_percent_of_their_mean_size": 13.9}}}, {"quantity": "the threshold at 0 K of dissociative ionisation, in eV"}, {"quantity": "the threshold at 0 K of dissociative attachment, with the electron on what remains, in eV", "methods_and_checks": ["A threshold is the least energy that an electron has to bring for the parts at rest, with no barrier or resonance calculated, and a negative one means that the step gives out energy. Single points in PySCF, in a triple-zeta basis with diffuse functions (quadruple zeta for CCSD(T)), on ωB97X-D3(BJ) structures, with a shared spin–orbit shift and, unless the value is vertical, zero-point energy. A member may never have been made. Each ion has the lowest form that any start reached. Other isomers weren't searched for, and may lie lower. Thresholds of attachment aren't checked against measurements."], "members": [{"member": "e⁻ + C3F6 → C2F3⁻ + CF3", "ωB97M-V": 2.36, "PBE0-D3(BJ)": 2.39, "r²SCAN-D4": 2.27, "B2GP-PLYP-D3(BJ)": 2.3, "CCSD(T)": 2.34}, {"member": "e⁻ + 2-C4F6 → CF3CC⁻ + CF3", "ωB97M-V": 1.32, "PBE0-D3(BJ)": 1.33, "r²SCAN-D4": 1.16, "B2GP-PLYP-D3(BJ)": 1.29, "CCSD(T)": 1.33}, {"member": "e⁻ + 1-C4F8 → CF2CFCF2⁻ + CF3", "ωB97M-V": 2.3, "PBE0-D3(BJ)": 2.21, "r²SCAN-D4": 2.09, "B2GP-PLYP-D3(BJ)": 2.22}, {"member": "e⁻ + 2-C4F8 → CF3CFCF⁻ + CF3", "ωB97M-V": 1.65, "PBE0-D3(BJ)": 1.67, "r²SCAN-D4": 1.54, "B2GP-PLYP-D3(BJ)": 1.6}, {"member": "e⁻ + 2-C5F8 → CF3CCCF2⁻ + CF3", "ωB97M-V": 1.37, "PBE0-D3(BJ)": 1.17, "r²SCAN-D4": 1.06, "B2GP-PLYP-D3(BJ)": 1.37}, {"member": "e⁻ + C7F8 → C6F5⁻ + CF3", "ωB97M-V": 1.48, "PBE0-D3(BJ)": 1.42, "r²SCAN-D4": 1.3, "B2GP-PLYP-D3(BJ)": 1.37}], "agreement": {"margin": 0.05, "all methods": {"on_each_member's_sign": {"agree": 6, "disagree": 0}, "on_each_pair's_order": {"agree": 13, "disagree": 1, "too_close_to_tell": 1}}, "PBE0-D3(BJ) against ωB97M-V": {"on_each_member's_sign": {"agree": 6, "disagree": 0}, "on_each_pair's_order": {"agree": 14, "disagree": 0, "too_close_to_tell": 1}, "mean_difference": -0.0483, "mean_absolute_difference_as_percent_of_the_mean_size": 3.9, "mean_absolute_difference_in_changes_between_members_as_percent_of_their_mean_size": 19.0}, "r²SCAN-D4 against ωB97M-V": {"on_each_member's_sign": {"agree": 6, "disagree": 0}, "on_each_pair's_order": {"agree": 14, "disagree": 0, "too_close_to_tell": 1}, "mean_difference": -0.177, "mean_absolute_difference_as_percent_of_the_mean_size": 10.1, "mean_absolute_difference_in_changes_between_members_as_percent_of_their_mean_size": 17.4}, "B2GP-PLYP-D3(BJ) against ωB97M-V": {"on_each_member's_sign": {"agree": 6, "disagree": 0}, "on_each_pair's_order": {"agree": 13, "disagree": 0, "too_close_to_tell": 2}, "mean_difference": -0.055, "mean_absolute_difference_as_percent_of_the_mean_size": 3.1, "mean_absolute_difference_in_changes_between_members_as_percent_of_their_mean_size": 8.7}, "CCSD(T) against ωB97M-V": {"on_each_member's_sign": {"agree": 2, "disagree": 0}, "on_each_pair's_order": {"agree": 1, "disagree": 0}, "mean_difference": -0.005, "mean_absolute_difference_as_percent_of_the_mean_size": 0.8, "mean_absolute_difference_in_changes_between_members_as_percent_of_their_mean_size": 2.9}}}]}